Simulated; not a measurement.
{"material": "amorphous Ta₀.₆Nb₀.₄O₁.₅₂N₀.₆₅ on GaN", "family": "amorphous insulators on GaN and silicon carbide", "design": {"channel": "GaN", "host": "Ta", "guest": "Nb", "share": 0.4, "nitrogen": 0.3}, "what": "one periodic stack of amorphous Ta₀.₆Nb₀.₄O₁.₅₂N₀.₆₅ and GaN(0001), with two interfaces", "formula": "Ga120Nb14Ta21H18N145O59", "method": "Quenched from the melt with the learned potential PET-MAD, and partly relaxed in r²SCAN with the channel's inner planes held. The barriers use this stack's line-up, HSE06 edges for the channel, and dielectric-dependent PBE0 edges for the vibrating glass. The channel is two mirrored halves, whose backs are capped with hydrogen and face each other across a gap.", "check_against_measurements": {"summary": "Barriers for holes were compared with 18 photoemission values from three groups, mostly of simple oxides on GaN. A change of insulator within one group's values was 0.63 eV off, against 1.03 eV for predicting no change, but among the metal oxides alone it was hardly better than predicting no change. Barriers for electrons failed the same check (1.6 eV off, no better than no change), and oxynitrides, the interface's own dipole and the other properties are unchecked.", "properties": {"barrier for holes": {"bar": "missed, with an error in a change of 0.63 eV, where 0.5 was allowed and predicting no change gives 1.03", "least_change_taken_as_resolved": "0.65 eV"}}, "failed": {"barrier for electrons": "an error in a change of 1.63 eV, against a bar of 0.50 and 1.60 for predicting no change"}}, "known_limit": "Against 12 measured cases on GaN and SiC, ten of this method's conduction edges were within about 0.8 eV, as often high as low. MgO's was about 3 eV too low, and that of an oxide of Al and Ti 1.5 eV too high. So a change in the barrier for electrons between insulators was no better than predicting none.", "caveats": ["By our own rule, a cell is partly crystallised if its cations' strongest Bragg peak is over half a perfect crystal's. Glassy ones have 0.15 to 0.4 of it, and some lie between.", "The hybrid's gaps of these glasses can miss those of real films by about 2 eV either way. Silica's is 9.9 eV against a measured 8.9 (Afanas'ev and Stesmans, 2000), and MgO's barriers on GaN are 2.3 eV for holes and 0.1 for electrons, against a measured 1.2 and 2.8 (Supardan and colleagues, 2019)."], "against_photoemission": "This very pair wasn't compared. In the check's Ta₂O₅ on GaN, the insulator's conduction edge over the channel's valence edge is 0.78 eV above one group's measured value, and the barrier for holes is 0.44 eV above one group's measured value. Nitrogen moves the valence edge, and this design may miss by another amount.", "quench_ps": 13.8, "partly_crystallised": false, "strongest_bragg_peak_of_the_cations": 0.29, "barriers_ev": {"electrons": 0.473, "holes": -0.125}, "r2scan_gap_at_one_k_point_ev": 2.065, "largest_force_left_ev_angstrom": 0.217, "structure_from_learned_potential": {"lattice_angstrom": [[9.567, 5.524, 0.0], [-9.567, 5.524, 0.0], [0.0, 0.0, 46.595]], "sites_fractional": [["Ga", 0.9951, 0.5002, 0.6007], ["Ga", 0.1645, 0.8395, 0.6033], ["Ga", 0.9987, 0.0021, 0.603], ["Ga", 0.1683, 0.3388, 0.5994], ["Ga", 0.3361, 0.674, 0.606], ["Ga", 0.3357, 0.1718, 0.6011], ["Ga", 0.5007, 0.5067, 0.6011], ["Ga", 0.6642, 0.8386, 0.601], ["Ga", 0.5021, 0.0057, 0.6021], ["Ga", 0.6662, 0.3375, 0.6015], ["Ga", 0.8309, 0.6685, 0.5993], ["Ga", 0.8381, 0.1708, 0.6043], ["N", 0.1662, 0.6711, 0.5909], ["N", 0.3338, 0.0032, 0.5889], ["N", 0.1659, 0.1674, 0.5884], ["N", 0.3349, 0.5099, 0.5882], ["N", 0.4961, 0.8375, 0.5882], ["N", 0.5003, 0.3383, 0.5873], ["N", 0.6651, 0.6732, 0.5875], ["N", 0.8343, 0.0039, 0.5888], ["N", 0.6709, 0.171, 0.5893], ["N", 0.8306, 0.5015, 0.5868], ["N", 0.9988, 0.8368, 0.5883], ["N", 0.0004, 0.3357, 0.5877], ["Ga", 0.1676, 0.6676, 0.5476], ["Ga", 0.3335, 0.0002, 0.5467], ["Ga", 0.1663, 0.1661, 0.5464], ["Ga", 0.334, 0.5024, 0.5465], ["Ga", 0.4987, 0.8333, 0.5467], ["Ga", 0.5002, 0.334, 0.546], ["Ga", 0.666, 0.6675, 0.5459], ["Ga", 0.8338, 0.0009, 0.5468], ["Ga", 0.6678, 0.1672, 0.547], ["Ga", 0.8327, 0.4996, 0.5456], ["Ga", 0.0003, 0.8343, 0.5464], ["Ga", 0.9993, 0.3329, 0.5462], ["N", 0.0, 0.5, 0.5327], ["N", 0.1667, 0.8333, 0.5327], ["N", 0.0, 0.0, 0.5327], ["N", 0.1667, 0.3333, 0.5327], ["N", 0.3333, 0.6667, 0.5327], ["N", 0.3333, 0.1667, 0.5327], ["N", 0.5, 0.5, 0.5327], ["N", 0.6667, 0.8333, 0.5327], ["N", 0.5, 0.0, 0.5327], ["N", 0.6667, 0.3333, 0.5327], ["N", 0.8333, 0.6667, 0.5327], ["N", 0.8333, 0.1667, 0.5327], ["Ga", 0.0, 0.5, 0.4907], ["Ga", 0.1667, 0.8333, 0.4907], ["Ga", 0.0, 0.0, 0.4907], ["Ga", 0.1667, 0.3333, 0.4907], ["Ga", 0.3333, 0.6667, 0.4907], ["Ga", 0.3333, 0.1667, 0.4907], ["Ga", 0.5, 0.5, 0.4907], ["Ga", 0.6667, 0.8333, 0.4907], ["Ga", 0.5, 0.0, 0.4907], ["Ga", 0.6667, 0.3333, 0.4907], ["Ga", 0.8333, 0.6667, 0.4907], ["Ga", 0.8333, 0.1667, 0.4907], ["N", 0.1667, 0.6667, 0.4769], ["N", 0.3333, 1.0, 0.4769], ["N", 0.1667, 0.1667, 0.4769], ["N", 0.3333, 0.5, 0.4769], ["N", 0.5, 0.8333, 0.4769], ["N", 0.5, 0.3333, 0.4769], ["N", 0.6667, 0.6667, 0.4769], ["N", 0.8333, 1.0, 0.4769], ["N", 0.6667, 0.1667, 0.4769], ["N", 0.8333, 0.5, 0.4769], ["N", 0.0, 0.8333, 0.4769], ["N", 1.0, 0.3333, 0.4769], ["Ga", 0.1667, 0.6667, 0.4349], ["Ga", 0.3333, 1.0, 0.4349], ["Ga", 0.1667, 0.1667, 0.4349], ["Ga", 0.3333, 0.5, 0.4349], ["Ga", 0.5, 0.8333, 0.4349], ["Ga", 0.5, 0.3333, 0.4349], ["Ga", 0.6667, 0.6667, 0.4349], ["Ga", 0.8333, 1.0, 0.4349], ["Ga", 0.6667, 0.1667, 0.4349], ["Ga", 0.8333, 0.5, 0.4349], ["Ga", 0.0, 0.8333, 0.4349], ["Ga", 1.0, 0.3333, 0.4349], ["N", 0.0, 0.5, 0.4212], ["N", 0.1667, 0.8333, 0.4212], ["N", 0.0, 0.0, 0.4212], ["N", 0.1667, 0.3333, 0.4212], ["N", 0.3333, 0.6667, 0.4212], ["N", 0.3333, 0.1667, 0.4212], ["N", 0.5, 0.5, 0.4212], ["N", 0.6667, 0.8333, 0.4212], ["N", 0.5, 0.0, 0.4212], ["N", 0.6667, 0.3333, 0.4212], ["N", 0.8333, 0.6667, 0.4212], ["N", 0.8333, 0.1667, 0.4212], ["Ga", 0.0, 0.5, 0.3792], ["Ga", 0.1667, 0.8333, 0.3792], ["Ga", 0.0, 0.0, 0.3792], ["Ga", 0.1667, 0.3333, 0.3792], ["Ga", 0.3333, 0.6667, 0.3792], ["Ga", 0.3333, 0.1667, 0.3792], ["Ga", 0.5, 0.5, 0.3792], ["Ga", 0.6667, 0.8333, 0.3792], ["Ga", 0.5, 0.0, 0.3792], ["Ga", 0.6667, 0.3333, 0.3792], ["Ga", 0.8333, 0.6667, 0.3792], ["Ga", 0.8333, 0.1667, 0.3792], ["N", 0.1667, 0.6667, 0.3655], ["N", 0.3333, 1.0, 0.3655], ["N", 0.1667, 0.1667, 0.3655], ["N", 0.3333, 0.5, 0.3655], ["N", 0.5, 0.8333, 0.3655], ["N", 0.5, 0.3333, 0.3655], ["N", 0.6667, 0.6667, 0.3655], ["N", 0.8333, 1.0, 0.3655], ["N", 0.6667, 0.1667, 0.3655], ["N", 0.8333, 0.5, 0.3655], ["N", 0.0, 0.8333, 0.3655], ["N", 1.0, 0.3333, 0.3655], ["H", 0.3333, 1.0, 0.3436], ["H", 0.1667, 0.1667, 0.3436], ["H", 0.3333, 0.5, 0.3436], ["H", 0.5, 0.8333, 0.3436], ["H", 0.6667, 0.6667, 0.3436], ["H", 0.6667, 0.1667, 0.3436], ["H", 0.8333, 0.5, 0.3436], ["H", 0.0, 0.8333, 0.3436], ["H", 1.0, 0.3333, 0.3436], ["Ga", 0.9974, 0.4959, 0.9977], ["Ga", 0.1615, 0.8321, 1.0], ["Ga", 0.0009, 0.0032, 0.0033], ["Ga", 0.1641, 0.3328, 0.0023], ["Ga", 0.3294, 0.6667, 0.9997], ["Ga", 0.3353, 0.1719, 0.0003], ["Ga", 0.4958, 0.5007, 0.0009], ["Ga", 0.6647, 0.834, 0.0006], ["Ga", 0.4953, 0.0012, 0.9991], ["Ga", 0.6696, 0.3445, 0.9953], ["Ga", 0.833, 0.6708, 0.0033], ["Ga", 0.8306, 0.1636, 0.001], ["N", 0.1612, 0.6645, 0.0129], ["N", 0.3289, 0.0009, 0.0131], ["N", 0.169, 0.1696, 0.0154], ["N", 0.3298, 0.5018, 0.0137], ["N", 0.4969, 0.8349, 0.0131], ["N", 0.5031, 0.3362, 0.0132], ["N", 0.6625, 0.6681, 0.0149], ["N", 0.8311, 0.9986, 0.0147], ["N", 0.664, 0.1712, 0.0107], ["N", 0.835, 0.5019, 0.0132], ["N", 0.0012, 0.8362, 0.0155], ["N", 0.9963, 0.3317, 0.0143], ["Ga", 0.1653, 0.6658, 0.0552], ["Ga", 0.3325, 0.0001, 0.0554], ["Ga", 0.1678, 0.1673, 0.0566], ["Ga", 0.3333, 0.5007, 0.0559], ["Ga", 0.4994, 0.8335, 0.0554], ["Ga", 0.5015, 0.3338, 0.0553], ["Ga", 0.6659, 0.667, 0.0564], ["Ga", 0.8328, 0.9996, 0.0564], ["Ga", 0.666, 0.1681, 0.0546], ["Ga", 0.8336, 0.499, 0.0552], ["Ga", 0.0009, 0.8335, 0.0568], ["Ga", 0.9995, 0.3337, 0.0559], ["N", 0.0, 0.5, 0.0695], ["N", 0.1667, 0.8333, 0.0695], ["N", 0.0, 0.0, 0.0695], ["N", 0.1667, 0.3333, 0.0695], ["N", 0.3333, 0.6667, 0.0695], ["N", 0.3333, 0.1667, 0.0695], ["N", 0.5, 0.5, 0.0695], ["N", 0.6667, 0.8333, 0.0695], ["N", 0.5, 0.0, 0.0695], ["N", 0.6667, 0.3333, 0.0695], ["N", 0.8333, 0.6667, 0.0695], ["N", 0.8333, 0.1667, 0.0695], ["Ga", 0.0, 0.5, 0.1115], ["Ga", 0.1667, 0.8333, 0.1115], ["Ga", 0.0, 0.0, 0.1115], ["Ga", 0.1667, 0.3333, 0.1115], ["Ga", 0.3333, 0.6667, 0.1115], ["Ga", 0.3333, 0.1667, 0.1115], ["Ga", 0.5, 0.5, 0.1115], ["Ga", 0.6667, 0.8333, 0.1115], ["Ga", 0.5, 0.0, 0.1115], ["Ga", 0.6667, 0.3333, 0.1115], ["Ga", 0.8333, 0.6667, 0.1115], ["Ga", 0.8333, 0.1667, 0.1115], ["N", 0.1667, 0.6667, 0.1252], ["N", 0.3333, 1.0, 0.1252], ["N", 0.1667, 0.1667, 0.1252], ["N", 0.3333, 0.5, 0.1252], ["N", 0.5, 0.8333, 0.1252], ["N", 0.5, 0.3333, 0.1252], ["N", 0.6667, 0.6667, 0.1252], ["N", 0.8333, 1.0, 0.1252], ["N", 0.6667, 0.1667, 0.1252], ["N", 0.8333, 0.5, 0.1252], ["N", 0.0, 0.8333, 0.1252], ["N", 1.0, 0.3333, 0.1252], ["Ga", 0.1667, 0.6667, 0.1672], ["Ga", 0.3333, 1.0, 0.1672], ["Ga", 0.1667, 0.1667, 0.1672], ["Ga", 0.3333, 0.5, 0.1672], ["Ga", 0.5, 0.8333, 0.1672], ["Ga", 0.5, 0.3333, 0.1672], ["Ga", 0.6667, 0.6667, 0.1672], ["Ga", 0.8333, 1.0, 0.1672], ["Ga", 0.6667, 0.1667, 0.1672], ["Ga", 0.8333, 0.5, 0.1672], ["Ga", 0.0, 0.8333, 0.1672], ["Ga", 1.0, 0.3333, 0.1672], ["N", 0.0, 0.5, 0.181], ["N", 0.1667, 0.8333, 0.181], ["N", 0.0, 0.0, 0.181], ["N", 0.1667, 0.3333, 0.181], ["N", 0.3333, 0.6667, 0.181], ["N", 0.3333, 0.1667, 0.181], ["N", 0.5, 0.5, 0.181], ["N", 0.6667, 0.8333, 0.181], ["N", 0.5, 0.0, 0.181], ["N", 0.6667, 0.3333, 0.181], ["N", 0.8333, 0.6667, 0.181], ["N", 0.8333, 0.1667, 0.181], ["Ga", 0.0, 0.5, 0.223], ["Ga", 0.1667, 0.8333, 0.223], ["Ga", 0.0, 0.0, 0.223], ["Ga", 0.1667, 0.3333, 0.223], ["Ga", 0.3333, 0.6667, 0.223], ["Ga", 0.3333, 0.1667, 0.223], ["Ga", 0.5, 0.5, 0.223], ["Ga", 0.6667, 0.8333, 0.223], ["Ga", 0.5, 0.0, 0.223], ["Ga", 0.6667, 0.3333, 0.223], ["Ga", 0.8333, 0.6667, 0.223], ["Ga", 0.8333, 0.1667, 0.223], ["N", 0.1667, 0.6667, 0.2367], ["N", 0.3333, 1.0, 0.2367], ["N", 0.1667, 0.1667, 0.2367], ["N", 0.3333, 0.5, 0.2367], ["N", 0.5, 0.8333, 0.2367], ["N", 0.5, 0.3333, 0.2367], ["N", 0.6667, 0.6667, 0.2367], ["N", 0.8333, 1.0, 0.2367], ["N", 0.6667, 0.1667, 0.2367], ["N", 0.8333, 0.5, 0.2367], ["N", 0.0, 0.8333, 0.2367], ["N", 1.0, 0.3333, 0.2367], ["H", 0.3333, 1.0, 0.2586], ["H", 0.1667, 0.1667, 0.2586], ["H", 0.3333, 0.5, 0.2586], ["H", 0.5, 0.8333, 0.2586], ["H", 0.6667, 0.6667, 0.2586], ["H", 0.6667, 0.1667, 0.2586], ["H", 0.8333, 0.5, 0.2586], ["H", 0.0, 0.8333, 0.2586], ["H", 1.0, 0.3333, 0.2586], ["N", 0.7167, 0.2534, 0.6874], ["O", 0.2776, 0.4072, 0.8655], ["O", 0.5044, 0.516, 0.9617], ["O", 0.3809, 0.67, 0.8607], ["O", 0.5473, 0.3706, 0.7836], ["N", 0.9817, 0.4482, 0.9572], ["O", 0.3673, 0.3495, 0.7402], ["O", 0.1456, 0.3056, 0.9625], ["O", 0.0817, 0.2265, 0.9126], ["Ta", 0.1952, 0.2791, 0.7219], ["Nb", 0.7592, 0.021, 0.7729], ["O", 0.3209, 0.0721, 0.6874], ["O", 0.7424, 0.0188, 0.8958], ["O", 0.0289, 0.5577, 0.7463], ["N", 0.2445, 0.8235, 0.9018], ["Nb", 0.3991, 0.8338, 0.8739], ["O", 0.1492, 0.8743, 0.6418], ["Ta", 0.9299, 0.6264, 0.7782], ["Ta", 0.9059, 0.3418, 0.6701], ["O", 0.638, 0.3261, 0.6411], ["N", 0.8721, 0.178, 0.6447], ["O", 0.4685, 0.5398, 0.8151], ["Nb", 0.8163, 0.7308, 0.8807], ["Ta", 0.1258, 0.9626, 0.6733], ["Nb", 0.5351, 0.88, 0.668], ["O", 0.3339, 0.2034, 0.9606], ["N", 0.8643, 0.8688, 0.9138], ["N", 0.747, 0.3425, 0.7445], ["O", 0.1678, 0.0885, 0.8543], ["Ta", 0.6726, 0.565, 0.9422], ["O", 0.7307, 0.206, 0.8367], ["Nb", 0.6754, 0.8608, 0.9217], ["N", 0.4766, 0.1677, 0.7338], ["O", 0.8428, 0.5542, 0.6891], ["Ta", 0.755, 0.0204, 0.854], ["O", 0.9348, 0.8998, 0.6946], ["O", 0.5511, 0.3153, 0.837], ["N", 0.1414, 0.8358, 0.7027], ["Ta", 0.2977, 0.5254, 0.8293], ["N", 0.5013, 0.4952, 0.6419], ["O", 0.7379, 0.9678, 0.8106], ["N", 0.9202, 0.7163, 0.7409], ["Ta", 0.793, 0.7607, 0.7234], ["O", 0.3455, 0.1851, 0.6413], ["O", 0.1008, 0.3436, 0.7446], ["Ta", 0.2677, 0.8277, 0.8022], ["N", 0.2367, 0.8157, 0.8468], ["N", 0.8353, 0.7069, 0.9634], ["N", 0.5561, 0.9628, 0.8516], ["Ta", 0.8593, 0.4564, 0.9271], ["O", 0.8479, 0.1416, 0.9613], ["Nb", 0.6098, 0.4952, 0.8216], ["O", 0.4827, 0.8411, 0.9131], ["O", 0.3072, 0.6767, 0.96], ["Ta", 0.2847, 0.0058, 0.7304], ["O", 0.9416, 0.1982, 0.8527], ["Ta", 0.0537, 0.6387, 0.866], ["O", 0.428, 0.7501, 0.7005], ["Nb", 0.5547, 0.3742, 0.7458], ["O", 0.5185, 0.352, 0.6856], ["N", 0.8766, 0.4988, 0.849], ["O", 0.727, 0.9677, 0.6883], ["O", 0.8286, 0.1598, 0.7374], ["Ta", 0.9111, 0.0719, 0.673], ["O", 0.147, 0.8193, 0.9581], ["Ta", 0.1735, 0.1598, 0.9402], ["O", 0.5075, 0.02, 0.643], ["O", 0.4087, 0.0276, 0.8095], ["N", 0.0311, 0.0104, 0.9625], ["N", 0.1734, 0.3347, 0.8157], ["Ta", 0.6484, 0.1552, 0.7275], ["O", 0.7836, 0.8697, 0.858], ["Nb", 0.1367, 0.2427, 0.8508], ["O", 0.1133, 0.5136, 0.8453], ["O", 0.5957, 0.0094, 0.7605], ["O", 0.6441, 0.8608, 0.6396], ["O", 0.7707, 0.6061, 0.7983], ["O", 0.1786, 0.0902, 0.7371], ["O", 0.2986, 0.6731, 0.8036], ["O", 0.1626, 0.0162, 0.9143], ["Nb", 0.5271, 0.1828, 0.6705], ["O", 0.2005, 0.3513, 0.6384], ["Nb", 0.3408, 0.3459, 0.6595], ["O", 0.6651, 0.858, 0.9609], ["Nb", 0.215, 0.9618, 0.8756], ["N", 0.7908, 0.5759, 0.908], ["O", 0.6781, 0.6751, 0.688], ["Ta", 0.2812, 0.5956, 0.6819], ["N", 0.9216, 0.4488, 0.7932], ["O", 0.6718, 0.5945, 0.8549], ["O", 0.9822, 0.2451, 0.6939], ["O", 0.8917, 0.2085, 0.7876], ["Nb", 0.3227, 0.8274, 0.9399], ["Nb", 0.0112, 0.6415, 0.71], ["O", 0.4498, 0.9843, 0.9599], ["O", 0.9939, 0.9995, 0.6434], ["Ta", 0.9773, 0.2816, 0.9392], ["Ta", 0.6731, 0.5343, 0.6656], ["O", 0.8477, 0.2941, 0.912], ["O", 0.6122, 0.6739, 0.912], ["N", 0.4093, 0.0739, 0.8728], ["N", 0.0836, 0.5315, 0.6887], ["O", 0.9404, 0.4531, 0.6381], ["N", 0.2963, 0.4319, 0.693], ["O", 0.7778, 0.8819, 0.7502], ["N", 0.6996, 0.4097, 0.9552], ["O", 0.5164, 0.0173, 0.6952], ["N", 0.9994, 0.7871, 0.8696], ["Ta", 0.9846, 0.8477, 0.94], ["Ta", 0.9258, 0.349, 0.7576], ["O", 0.6498, 0.5677, 0.7369], ["O", 0.0286, 0.5667, 0.9029], ["O", 0.286, 0.8944, 0.7606], ["O", 0.138, 0.152, 0.6848], ["Ta", 0.527, 0.1299, 0.8396], ["Nb", 0.9174, 0.3765, 0.8308], ["N", 0.3585, 0.7007, 0.6471], ["O", 0.7999, 0.639, 0.6376], ["N", 0.0764, 0.7641, 0.7984]]}, "structure_after_r2scan": {"lattice_angstrom": [[9.567, 5.524, 0.0], [-9.567, 5.524, 0.0], [0.0, 0.0, 46.595]], "sites_fractional": [["Ga", 0.9917, 0.4939, 0.6014], ["Ga", 0.1645, 0.8338, 0.6027], ["Ga", 0.0004, 0.9991, 0.6024], ["Ga", 0.1658, 0.3369, 0.5995], ["Ga", 0.3371, 0.6686, 0.6056], ["Ga", 0.3317, 0.1658, 0.6011], ["Ga", 0.5001, 0.4996, 0.6029], ["Ga", 0.6674, 0.8362, 0.6031], ["Ga", 0.5022, 0.001, 0.6031], ["Ga", 0.6637, 0.3295, 0.6012], ["Ga", 0.8288, 0.6629, 0.6008], ["Ga", 0.8357, 0.1648, 0.6022], ["N", 0.1653, 0.6648, 0.591], ["N", 0.3344, 0.9992, 0.5891], ["N", 0.1644, 0.1668, 0.588], ["N", 0.3357, 0.5043, 0.5885], ["N", 0.4998, 0.8344, 0.5892], ["N", 0.498, 0.3325, 0.5877], ["N", 0.6633, 0.6683, 0.5888], ["N", 0.8345, 0.9974, 0.5882], ["N", 0.6683, 0.1645, 0.5885], ["N", 0.8281, 0.4968, 0.5872], ["N", 0.9974, 0.8311, 0.5885], ["N", 0.999, 0.3324, 0.5871], ["Ga", 0.1672, 0.6664, 0.5476], ["Ga", 0.3341, 1.0, 0.5468], ["Ga", 0.166, 0.1664, 0.5462], ["Ga", 0.3347, 0.5018, 0.5467], ["Ga", 0.4999, 0.8333, 0.5472], ["Ga", 0.4998, 0.3337, 0.5463], ["Ga", 0.6657, 0.6671, 0.5468], ["Ga", 0.8334, 0.9994, 0.5466], ["Ga", 0.6669, 0.1661, 0.5466], ["Ga", 0.8325, 0.4994, 0.5459], ["Ga", 0.9996, 0.8332, 0.5466], ["Ga", 0.9995, 0.3329, 0.5459], ["N", 0.0, 0.5, 0.5327], ["N", 0.1667, 0.8333, 0.5327], ["N", 0.0, 0.0, 0.5327], ["N", 0.1667, 0.3333, 0.5327], ["N", 0.3333, 0.6667, 0.5327], ["N", 0.3333, 0.1667, 0.5327], ["N", 0.5, 0.5, 0.5327], ["N", 0.6667, 0.8333, 0.5327], ["N", 0.5, 0.0, 0.5327], ["N", 0.6667, 0.3333, 0.5327], ["N", 0.8333, 0.6667, 0.5327], ["N", 0.8333, 0.1667, 0.5327], ["Ga", 0.0, 0.5, 0.4907], ["Ga", 0.1667, 0.8333, 0.4907], ["Ga", 0.0, 0.0, 0.4907], ["Ga", 0.1667, 0.3333, 0.4907], ["Ga", 0.3333, 0.6667, 0.4907], ["Ga", 0.3333, 0.1667, 0.4907], ["Ga", 0.5, 0.5, 0.4907], ["Ga", 0.6667, 0.8333, 0.4907], ["Ga", 0.5, 0.0, 0.4907], ["Ga", 0.6667, 0.3333, 0.4907], ["Ga", 0.8333, 0.6667, 0.4907], ["Ga", 0.8333, 0.1667, 0.4907], ["N", 0.1667, 0.6667, 0.4769], ["N", 0.3333, 1.0, 0.4769], ["N", 0.1667, 0.1667, 0.4769], ["N", 0.3333, 0.5, 0.4769], ["N", 0.5, 0.8333, 0.4769], ["N", 0.5, 0.3333, 0.4769], ["N", 0.6667, 0.6667, 0.4769], ["N", 0.8333, 1.0, 0.4769], ["N", 0.6667, 0.1667, 0.4769], ["N", 0.8333, 0.5, 0.4769], ["N", 0.0, 0.8333, 0.4769], ["N", 1.0, 0.3333, 0.4769], ["Ga", 0.1667, 0.6667, 0.4349], ["Ga", 0.3333, 1.0, 0.4349], ["Ga", 0.1667, 0.1667, 0.4349], ["Ga", 0.3333, 0.5, 0.4349], ["Ga", 0.5, 0.8333, 0.4349], ["Ga", 0.5, 0.3333, 0.4349], ["Ga", 0.6667, 0.6667, 0.4349], ["Ga", 0.8333, 1.0, 0.4349], ["Ga", 0.6667, 0.1667, 0.4349], ["Ga", 0.8333, 0.5, 0.4349], ["Ga", 0.0, 0.8333, 0.4349], ["Ga", 1.0, 0.3333, 0.4349], ["N", 0.0, 0.5, 0.4212], ["N", 0.1667, 0.8333, 0.4212], ["N", 0.0, 0.0, 0.4212], ["N", 0.1667, 0.3333, 0.4212], ["N", 0.3333, 0.6667, 0.4212], ["N", 0.3333, 0.1667, 0.4212], ["N", 0.5, 0.5, 0.4212], ["N", 0.6667, 0.8333, 0.4212], ["N", 0.5, 0.0, 0.4212], ["N", 0.6667, 0.3333, 0.4212], ["N", 0.8333, 0.6667, 0.4212], ["N", 0.8333, 0.1667, 0.4212], ["Ga", 0.0, 0.5, 0.3792], ["Ga", 0.1667, 0.8333, 0.3792], ["Ga", 0.0, 0.0, 0.3792], ["Ga", 0.1667, 0.3333, 0.3792], ["Ga", 0.3333, 0.6667, 0.3792], ["Ga", 0.3333, 0.1667, 0.3792], ["Ga", 0.5, 0.5, 0.3792], ["Ga", 0.6667, 0.8333, 0.3792], ["Ga", 0.5, 0.0, 0.3792], ["Ga", 0.6667, 0.3333, 0.3792], ["Ga", 0.8333, 0.6667, 0.3792], ["Ga", 0.8333, 0.1667, 0.3792], ["N", 0.1667, 0.6667, 0.3655], ["N", 0.3333, 1.0, 0.3655], ["N", 0.1667, 0.1667, 0.3655], ["N", 0.3333, 0.5, 0.3655], ["N", 0.5, 0.8333, 0.3655], ["N", 0.5, 0.3333, 0.3655], ["N", 0.6667, 0.6667, 0.3655], ["N", 0.8333, 1.0, 0.3655], ["N", 0.6667, 0.1667, 0.3655], ["N", 0.8333, 0.5, 0.3655], ["N", 0.0, 0.8333, 0.3655], ["N", 1.0, 0.3333, 0.3655], ["H", 0.3333, 1.0, 0.3436], ["H", 0.1667, 0.1667, 0.3436], ["H", 0.3333, 0.5, 0.3436], ["H", 0.5, 0.8333, 0.3436], ["H", 0.6667, 0.6667, 0.3436], ["H", 0.6667, 0.1667, 0.3436], ["H", 0.8333, 0.5, 0.3436], ["H", 0.0, 0.8333, 0.3436], ["H", 1.0, 0.3333, 0.3436], ["Ga", 0.001, 0.4953, 0.9972], ["Ga", 0.1658, 0.832, 0.9997], ["Ga", 0.005, 0.003, 0.0022], ["Ga", 0.1678, 0.3325, 0.0018], ["Ga", 0.3332, 0.6668, 0.9996], ["Ga", 0.3385, 0.1722, 0.0004], ["Ga", 0.5007, 0.5013, 0.0006], ["Ga", 0.6685, 0.8341, 0.0002], ["Ga", 0.4991, 0.0018, 0.9991], ["Ga", 0.673, 0.3448, 0.9951], ["Ga", 0.8376, 0.6712, 0.0029], ["Ga", 0.8344, 0.1634, 0.001], ["N", 0.1647, 0.6642, 0.013], ["N", 0.3325, 0.0012, 0.0132], ["N", 0.1716, 0.1694, 0.0153], ["N", 0.3338, 0.5017, 0.0135], ["N", 0.5011, 0.8353, 0.0131], ["N", 0.5068, 0.3366, 0.0133], ["N", 0.6671, 0.6688, 0.0148], ["N", 0.8351, 0.9983, 0.0145], ["N", 0.6681, 0.1717, 0.0109], ["N", 0.8387, 0.5017, 0.0131], ["N", 0.0055, 0.8369, 0.0153], ["N", 0.0001, 0.3317, 0.0142], ["Ga", 0.1655, 0.6657, 0.055], ["Ga", 0.3327, 0.0, 0.0553], ["Ga", 0.1677, 0.1671, 0.0564], ["Ga", 0.3336, 0.5006, 0.0557], ["Ga", 0.5, 0.8336, 0.0553], ["Ga", 0.5019, 0.3339, 0.0552], ["Ga", 0.6665, 0.6672, 0.0561], ["Ga", 0.8333, 0.9995, 0.0561], ["Ga", 0.6665, 0.1683, 0.0544], ["Ga", 0.834, 0.499, 0.055], ["Ga", 0.0013, 0.8338, 0.0565], ["Ga", 0.0, 0.3339, 0.0558], ["N", 0.0, 0.5, 0.0695], ["N", 0.1667, 0.8333, 0.0695], ["N", 0.0, 0.0, 0.0695], ["N", 0.1667, 0.3333, 0.0695], ["N", 0.3333, 0.6667, 0.0695], ["N", 0.3333, 0.1667, 0.0695], ["N", 0.5, 0.5, 0.0695], ["N", 0.6667, 0.8333, 0.0695], ["N", 0.5, 0.0, 0.0695], ["N", 0.6667, 0.3333, 0.0695], ["N", 0.8333, 0.6667, 0.0695], ["N", 0.8333, 0.1667, 0.0695], ["Ga", 0.0, 0.5, 0.1115], ["Ga", 0.1667, 0.8333, 0.1115], ["Ga", 0.0, 0.0, 0.1115], ["Ga", 0.1667, 0.3333, 0.1115], ["Ga", 0.3333, 0.6667, 0.1115], ["Ga", 0.3333, 0.1667, 0.1115], ["Ga", 0.5, 0.5, 0.1115], ["Ga", 0.6667, 0.8333, 0.1115], ["Ga", 0.5, 0.0, 0.1115], ["Ga", 0.6667, 0.3333, 0.1115], ["Ga", 0.8333, 0.6667, 0.1115], ["Ga", 0.8333, 0.1667, 0.1115], ["N", 0.1667, 0.6667, 0.1252], ["N", 0.3333, 1.0, 0.1252], ["N", 0.1667, 0.1667, 0.1252], ["N", 0.3333, 0.5, 0.1252], ["N", 0.5, 0.8333, 0.1252], ["N", 0.5, 0.3333, 0.1252], ["N", 0.6667, 0.6667, 0.1252], ["N", 0.8333, 1.0, 0.1252], ["N", 0.6667, 0.1667, 0.1252], ["N", 0.8333, 0.5, 0.1252], ["N", 0.0, 0.8333, 0.1252], ["N", 1.0, 0.3333, 0.1252], ["Ga", 0.1667, 0.6667, 0.1672], ["Ga", 0.3333, 1.0, 0.1672], ["Ga", 0.1667, 0.1667, 0.1672], ["Ga", 0.3333, 0.5, 0.1672], ["Ga", 0.5, 0.8333, 0.1672], ["Ga", 0.5, 0.3333, 0.1672], ["Ga", 0.6667, 0.6667, 0.1672], ["Ga", 0.8333, 1.0, 0.1672], ["Ga", 0.6667, 0.1667, 0.1672], ["Ga", 0.8333, 0.5, 0.1672], ["Ga", 0.0, 0.8333, 0.1672], ["Ga", 1.0, 0.3333, 0.1672], ["N", 0.0, 0.5, 0.181], ["N", 0.1667, 0.8333, 0.181], ["N", 0.0, 0.0, 0.181], ["N", 0.1667, 0.3333, 0.181], ["N", 0.3333, 0.6667, 0.181], ["N", 0.3333, 0.1667, 0.181], ["N", 0.5, 0.5, 0.181], ["N", 0.6667, 0.8333, 0.181], ["N", 0.5, 0.0, 0.181], ["N", 0.6667, 0.3333, 0.181], ["N", 0.8333, 0.6667, 0.181], ["N", 0.8333, 0.1667, 0.181], ["Ga", 0.0, 0.5, 0.223], ["Ga", 0.1667, 0.8333, 0.223], ["Ga", 0.0, 0.0, 0.223], ["Ga", 0.1667, 0.3333, 0.223], ["Ga", 0.3333, 0.6667, 0.223], ["Ga", 0.3333, 0.1667, 0.223], ["Ga", 0.5, 0.5, 0.223], ["Ga", 0.6667, 0.8333, 0.223], ["Ga", 0.5, 0.0, 0.223], ["Ga", 0.6667, 0.3333, 0.223], ["Ga", 0.8333, 0.6667, 0.223], ["Ga", 0.8333, 0.1667, 0.223], ["N", 0.1667, 0.6667, 0.2367], ["N", 0.3333, 1.0, 0.2367], ["N", 0.1667, 0.1667, 0.2367], ["N", 0.3333, 0.5, 0.2367], ["N", 0.5, 0.8333, 0.2367], ["N", 0.5, 0.3333, 0.2367], ["N", 0.6667, 0.6667, 0.2367], ["N", 0.8333, 1.0, 0.2367], ["N", 0.6667, 0.1667, 0.2367], ["N", 0.8333, 0.5, 0.2367], ["N", 0.0, 0.8333, 0.2367], ["N", 1.0, 0.3333, 0.2367], ["H", 0.3333, 1.0, 0.2586], ["H", 0.1667, 0.1667, 0.2586], ["H", 0.3333, 0.5, 0.2586], ["H", 0.5, 0.8333, 0.2586], ["H", 0.6667, 0.6667, 0.2586], ["H", 0.6667, 0.1667, 0.2586], ["H", 0.8333, 0.5, 0.2586], ["H", 0.0, 0.8333, 0.2586], ["H", 1.0, 0.3333, 0.2586], ["N", 0.7334, 0.2336, 0.6868], ["O", 0.2947, 0.4, 0.8665], ["O", 0.5151, 0.5195, 0.9618], ["O", 0.3943, 0.6612, 0.8619], ["O", 0.579, 0.3585, 0.7828], ["N", 0.9862, 0.446, 0.9568], ["O", 0.4018, 0.3466, 0.7408], ["O", 0.1497, 0.3033, 0.9623], ["O", 0.0861, 0.2223, 0.9123], ["Ta", 0.2304, 0.2699, 0.7241], ["Nb", 0.7823, 0.0071, 0.7725], ["O", 0.3435, 0.0656, 0.685], ["O", 0.7509, 0.0105, 0.8946], ["O", 0.0391, 0.5446, 0.7444], ["N", 0.2548, 0.8227, 0.9027], ["Nb", 0.4098, 0.827, 0.8735], ["O", 0.1539, 0.8633, 0.6413], ["Ta", 0.9526, 0.6179, 0.7773], ["Ta", 0.9158, 0.3173, 0.6683], ["O", 0.6114, 0.2823, 0.6394], ["N", 0.8606, 0.1551, 0.6417], ["O", 0.4845, 0.5233, 0.8154], ["Nb", 0.828, 0.7275, 0.879], ["Ta", 0.1452, 0.9682, 0.6712], ["Nb", 0.5288, 0.8648, 0.669], ["O", 0.3391, 0.2042, 0.9611], ["N", 0.8721, 0.8622, 0.9129], ["N", 0.7627, 0.3183, 0.7434], ["O", 0.1803, 0.0797, 0.8546], ["Ta", 0.6813, 0.5648, 0.9419], ["O", 0.7448, 0.1926, 0.8369], ["Nb", 0.6812, 0.853, 0.9211], ["N", 0.5012, 0.1552, 0.7315], ["O", 0.8582, 0.5936, 0.6912], ["Ta", 0.7674, 0.0152, 0.8531], ["O", 0.9491, 0.9005, 0.6929], ["O", 0.5709, 0.3057, 0.837], ["N", 0.1616, 0.8336, 0.7002], ["Ta", 0.3188, 0.5166, 0.8303], ["N", 0.494, 0.4737, 0.6438], ["O", 0.7552, 0.9568, 0.8102], ["N", 0.9595, 0.7262, 0.7419], ["Ta", 0.8194, 0.7495, 0.723], ["O", 0.2992, 0.1602, 0.6405], ["O", 0.1194, 0.3259, 0.744], ["Ta", 0.2889, 0.8167, 0.8015], ["N", 0.247, 0.7995, 0.8474], ["N", 0.8452, 0.7053, 0.9632], ["N", 0.5667, 0.9483, 0.8499], ["Ta", 0.863, 0.45, 0.9265], ["O", 0.8544, 0.1401, 0.9617], ["Nb", 0.6305, 0.4826, 0.8205], ["O", 0.4918, 0.8384, 0.9135], ["O", 0.3134, 0.674, 0.9602], ["Ta", 0.3105, 0.989, 0.7284], ["O", 0.9562, 0.1908, 0.8525], ["Ta", 0.0606, 0.6222, 0.8641], ["O", 0.4082, 0.7308, 0.7005], ["Nb", 0.5929, 0.361, 0.7447], ["O", 0.5636, 0.3575, 0.6895], ["N", 0.8889, 0.4809, 0.8466], ["O", 0.7091, 0.9543, 0.6929], ["O", 0.8503, 0.1438, 0.7374], ["Ta", 0.873, 0.026, 0.6688], ["O", 0.1566, 0.8195, 0.9586], ["Ta", 0.1812, 0.157, 0.9394], ["O", 0.5107, 0.9998, 0.6442], ["O", 0.4194, 0.0176, 0.8089], ["N", 0.0381, 0.0086, 0.9618], ["N", 0.1914, 0.3257, 0.8165], ["Ta", 0.6658, 0.1245, 0.7264], ["O", 0.8007, 0.8652, 0.8572], ["Nb", 0.1525, 0.2359, 0.8514], ["O", 0.1268, 0.4988, 0.8449], ["O", 0.6149, 0.988, 0.7597], ["O", 0.6774, 0.8666, 0.6433], ["O", 0.7939, 0.597, 0.7979], ["O", 0.211, 0.0786, 0.7369], ["O", 0.3212, 0.6642, 0.8043], ["O", 0.1719, 0.0147, 0.914], ["Nb", 0.5452, 0.1804, 0.6731], ["O", 0.1847, 0.3645, 0.6399], ["Nb", 0.3125, 0.3288, 0.6588], ["O", 0.673, 0.8524, 0.9604], ["Nb", 0.2233, 0.9497, 0.8752], ["N", 0.7986, 0.5725, 0.9081], ["O", 0.6701, 0.679, 0.6903], ["Ta", 0.2772, 0.5767, 0.6804], ["N", 0.9468, 0.4393, 0.7913], ["O", 0.6894, 0.5831, 0.854], ["O", 0.9756, 0.196, 0.689], ["O", 0.9066, 0.1981, 0.7877], ["Nb", 0.3345, 0.8277, 0.94], ["Nb", 0.0276, 0.6424, 0.7089], ["O", 0.4589, 0.9868, 0.9601], ["O", 0.0022, 0.9949, 0.643], ["Ta", 0.9825, 0.2771, 0.9388], ["Ta", 0.665, 0.5381, 0.6684], ["O", 0.8489, 0.2853, 0.9124], ["O", 0.6156, 0.6672, 0.9114], ["N", 0.4203, 0.0606, 0.8717], ["N", 0.0797, 0.5097, 0.6874], ["O", 0.9278, 0.4327, 0.6378], ["N", 0.3083, 0.4254, 0.694], ["O", 0.8009, 0.8666, 0.7499], ["N", 0.7034, 0.4068, 0.955], ["O", 0.5099, 0.9915, 0.6977], ["N", 0.0108, 0.7751, 0.8699], ["Ta", 0.9935, 0.8448, 0.9392], ["Ta", 0.9473, 0.337, 0.7563], ["O", 0.688, 0.5573, 0.7369], ["O", 0.0338, 0.5541, 0.9012], ["O", 0.3085, 0.8794, 0.7595], ["O", 0.1909, 0.1659, 0.6867], ["Ta", 0.5389, 0.1167, 0.839], ["Nb", 0.9343, 0.3601, 0.8288], ["N", 0.37, 0.6905, 0.6464], ["O", 0.79, 0.6243, 0.6388], ["N", 0.0977, 0.7499, 0.7988]]}, "definitions": "The barrier for holes is the channel's valence edge less the insulator's, and that for electrons is the insulator's conduction edge less the channel's. By our own rule, the glass's valence edge passes over one filled level for every 20 anions, which in oxides usually puts it 0.2 to 0.7 eV under the highest, and with nitrogen can put it further. Its conduction edge passes over up to as many empty levels that are spread over fewer than ten atoms.", "run_times": ["r²SCAN and HSE06 on the channel's crystal (4 atoms): 11 s on 16 vCPUs (Intel Xeon).", "melt, quench and vibrations of the glass with PET-MAD, 6 runs (95 atoms): 1,783 to 2,959 s each on 4 vCPUs (AMD EPYC).", "r²SCAN relaxation of the glass in the DFT code, 6 runs (95 atoms): 259 to 1,347 s each on 16 vCPUs (Intel Xeon).", "levels of the glass in the DFT code, once with HSE06 and twice with dielectric-dependent PBE0, 6 runs (95 atoms): 275 to 413 s each on 16 vCPUs (Intel Xeon).", "melt and quench of the insulator on the channel with PET-MAD, 10 runs (287 atoms): 957 to 2,280 s each on 16 vCPUs (AMD EPYC, Intel Xeon).", "r²SCAN relaxation of the stack in the DFT code, 10 runs (377 atoms): 342 to 1,362 s each on 16 vCPUs (Intel Xeon)."]}